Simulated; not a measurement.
{"material": "AuSn₄ with Pt on 1 of 4 Au sites and Bi on 6 of 16 Sn sites", "family": "alloyed compounds of solder joints and wire bonds", "design": {"compound": "AuSn4", "pad_additive": "Pt", "pad_percent": 20, "solder_additive": "Bi", "solder_percent": 40}, "formula": "Au3PtSn10Bi6", "started_from": "a measured structure of the plain compound (Journal of the Less Common Metals, 1984; Crystallography Open Database 1510307)", "space_group_of_that_start": "Aea2", "method": "r²SCAN, at 0 K, with the cell and atoms relaxed and without spin–orbit coupling", "check_against_measurements": {"summary": "For plain compounds the change of volume passed its check against diffraction, where differences between two missed by 1.6 percentage points (root mean square, 106 crystals), or 2.1 for those of Fe and Co (19). So did an additive's effect on it in alloys without Fe or Co, missing by 0.8 in 10 series. The heat was compared with calorimetry on 52 crystals, and on 11 additions, whose effects it missed by 3.7 kJ for each mole of atoms, against a bar of 2.5, and the energy above rivals is unchecked.", "properties": {"change of volume": {"bar": "missed, with an error in an additive's effect of 1.01 percentage points in alloys with Fe or Co, the only ones that missed, against a bar of 1 and 1.7 for predicting no change", "least_change_taken_as_resolved": "2.2 percentage points"}, "heat of reaction": {"bar": "missed, with an error in a change of 11 kJ for each mole of atoms, against a bar of 8 and 27 for predicting no change", "least_change_taken_as_resolved": "11.1 kJ/mol of atoms"}}}, "warnings": "The compound is in the lowest of the ordered structures that were tried, which isn't always the one that is known, and it may form only when hot or under pressure. Most measured compounds of Cu, Ni, Fe and Co give out more heat than is calculated, so a positive heat needn't mean that one doesn't form. The rivals are the elements and a list of binary compounds, calculated in the same way, with no solid solutions or ternary compounds. Phonons aren't tested.", "volume_change_on_forming_from_the_solid_elements_percent": -2.78, "heat_of_formation_kJ_per_mole_of_atoms": -7.78, "energy_above_its_rivals_kJ_per_mole_of_atoms": 7.4, "rivals_lowest_mixture_by_shares_of_the_atoms": {"Bi": 0.3, "AuSn2": 0.45, "PtSn4": 0.25}, "largest_move_of_an_atom_on_relaxing_angstrom": 0.66, "largest_strain_of_the_cells_shape_percent": 13.4, "passes_the_test_of_stability": false, "test_of_stability": "On relaxing, no atom moves by over 0.6 Å and the cell's shape strains by at most 12%. The crystal also lies at most 5 kJ for each mole of atoms above its rivals, or, if the compound without additives already lies above its own rivals, at most 5 kJ more than that.", "volume_cubic_angstrom_per_atom": 27.449, "density_g_per_cm3": 9.761, "structure_before_relaxing": {"cell_angstrom": [[6.9282, 0.0, 0.0], [3.2773, 8.9458, 0.0], [3.2773, -1.1944, 8.8657]], "symbols": ["Au", "Au", "Bi", "Sn", "Sn", "Bi", "Sn", "Bi", "Bi", "Sn", "Au", "Pt", "Bi", "Sn", "Sn", "Sn", "Sn", "Sn", "Bi", "Sn"], "fractional_positions": [[0.0, 0.0, 0.0], [0.0, 0.5, -0.0], [0.2416, 0.1913, 0.0274], [0.2416, 0.6879, 0.8518], [0.2416, 0.5274, 0.1913], [0.2416, 0.3518, 0.6879], [0.7182, 0.48695, 0.31815], [0.7182, 0.65395, 0.82275], [0.7182, 0.31815, 0.98695], [0.7182, 0.82275, 0.15395], [0.0, 0.5, 0.5], [0.0, -0.0, 0.5], [0.2416, 0.6913, 0.5274], [0.2416, 0.1879, 0.3518], [0.2416, 0.0274, 0.6913], [0.2416, 0.8518, 0.1879], [0.7182, 0.98695, 0.81815], [0.7182, 0.15395, 0.32275], [0.7182, 0.81815, 0.48695], [0.7182, 0.32275, 0.65395]]}, "structure_after_relaxing": {"cell_angstrom": [[6.7578, -0.4439, 0.1601], [2.5504, 9.6735, 0.137], [3.4876, -1.4614, 8.328]], "symbols": ["Au", "Au", "Bi", "Sn", "Sn", "Bi", "Sn", "Bi", "Bi", "Sn", "Au", "Pt", "Bi", "Sn", "Sn", "Sn", "Sn", "Sn", "Bi", "Sn"], "fractional_positions": [[0.01666, -0.03143, 0.00252], [-0.06347, 0.55086, 0.0141], [0.2921, 0.15754, 0.00217], [0.2449, 0.70456, 0.84333], [0.1968, 0.56801, 0.18526], [0.23903, 0.34965, 0.72096], [0.77379, 0.43848, 0.31828], [0.73108, 0.6579, 0.78653], [0.64477, 0.36768, 1.01484], [0.69611, 0.81883, 0.16362], [0.0317, 0.45841, 0.49174], [-0.05251, 0.04304, 0.50848], [0.32593, 0.6384, 0.48864], [0.26572, 0.18683, 0.3476], [0.21253, 0.04172, 0.67211], [0.21456, 0.86804, 0.22791], [0.75129, 0.96841, 0.8222], [0.74914, 0.13739, 0.30268], [0.67925, 0.85593, 0.50746], [0.72901, 0.30016, 0.65996]]}, "additives_sites": "One ordered arrangement, the lowest that the learned potential PET-MAD found on relaxing candidates. It also gave the starting volume.", "run_times": ["search of arrangements with the learned potential PET-MAD (20 atoms): 116 s on 16 vCPUs (AMD EPYC).", "r²SCAN relaxation of the cell, 2 runs (20 atoms): 719 to 2,889 s each on 16 vCPUs (AMD EPYC, Intel Xeon).", "r²SCAN bands in the DFT code (20 atoms): 292 s on 16 vCPUs (Intel Xeon)."]}